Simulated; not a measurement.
{"formula": "Ho2Se3", "space_group": "Fddd", "property": "relaxed structure and formation energy", "method": {"name": "r²SCAN+rVV10", "program": "our DFT code"}, "notes": ["A learned potential took the relaxation's first steps, and DFT finished it. No distortion of lower symmetry was looked for, except any that an order of spins or orbitals brings, so the crystal may be unstable against one.", "The hull is built from a list of measured and predicted phases of these elements, in the same method. Most of those were relaxed by a learned potential and then loosely by DFT, which in a few left the potential's cell as it was.", "A label such as Ho1 counts that element's sites, in the structure's order.", "Ho is calculated as trivalent, with its 4f electrons held in the core, so their moment and levels are left out. Its PAW file is pslibrary's, regenerated with an added f projector that was set by agreement with VASP.", "Holding 4f in the core leaves false steps in formation energy from one lanthanide to the next. The energy above the hull mostly cancels these steps. A frozen 4f shell overstates the lanthanides' contraction. In our r²SCAN tests against measured cells, insulators' volumes were typically 2% too large with Pr or Nd and 1 to 2% too small with Dy to Tm, against 0.5% too large with Y, La or Lu.", "The gap in r²SCAN+rVV10 is typically 20 to 30% too narrow, by our tests."], "values": {"formation_energy_eV_per_atom": -2.192, "energy_above_hull_meV_per_atom": 0, "band_gap_eV": 1.56, "gap_is_direct": false, "least_direct_gap_eV": 1.59, "density_g_per_cm3": 6.76, "volume_Å3_per_atom": 27.83, "magnetic_order_without_4f_moments": "none", "dimensions_of_bonding": 3, "is_polar": false, "nearest_neighbours_Å": {"Ho–Se": 2.82}, "neighbours": {"Ho1": "6 Se (2 at 2.82 and 4 at 2.84 Å) [HoSe₆ octahedron]", "Ho2": "6 Se (2 at 2.82, 2 at 2.83 and 2 at 2.84 Å) [HoSe₆ octahedron, angles 88 to 95°]", "Se1": "4 Ho at 2.84 Å", "Se2": "4 Ho (2 at 2.82, 1 at 2.83 and 1 at 2.84 Å)"}, "lowest_mixture_of_other_formulas": [{"formula": "Ho5Se7", "space_group": "C2/m", "share_of_atoms": 0.739, "formation_energy_eV_per_atom": -2.175, "structure_is_by_analogy": true}, {"formula": "Ho6Se11", "space_group": "P1", "share_of_atoms": 0.262, "formation_energy_eV_per_atom": -1.958, "structure_is_from": "the Materials Project"}], "energy_above_that_mixture_meV_per_atom": -74}, "structure": {"origin_choice": 2, "cell": {"a": 8.101, "b": 11.363, "c": 24.185}, "sites": [["Ho", "16g", 0.125, 0.125, 0.0409], ["Ho", "16g", 0.125, 0.125, 0.3776], ["Se", "16e", 0.369, 0.125, 0.125], ["Se", "32h", 0.1185, 0.3731, 0.2064]], "relaxed_in": "r²SCAN+rVV10", "before_relaxation": {"source": "a calculated one from the Materials Project", "space_group": "Fddd", "origin_choice": 2, "cell": {"a": 8.169, "b": 11.449, "c": 24.345}, "sites": [["Ho", "16g", 0.125, 0.125, 0.0409], ["Ho", "16g", 0.125, 0.125, 0.3778], ["Se", "16e", 0.3665, 0.125, 0.125], ["Se", "32h", 0.1168, 0.372, 0.2059]]}}, "notes_on_the_results": {"notes": ["Through its 6 Se, Ho1 shares edges with 8 Ho, and corners with 2 Ho (Ho–Se–Ho 176°). Through its 6 Se, Ho2 shares edges with 7 Ho, and corners with 4 Ho (Ho–Se–Ho 176 to 178°).", "The formation energy is relative to hcp Ho (taken without spin, though weak 5d moments would lower that metal by about 20 meV per atom in r²SCAN with 4f frozen) and trigonal Se.", "Another structure of this formula, one built by analogy with a form of Dy₂Se₃, in space group Pnma, lies 8 meV per atom above the crystal.", "The relaxed crystal is itself among the listed phases, one from the Materials Project, and the Materials Project or the COD lists a sample in its space group.", "No moments survive from a start with parallel spins.", "The band gap is indirect, from Γ to the zone-boundary point k = (0, 1, 0). The least direct gap lies at Γ. Here k is in the reciprocal axes of the conventional cell."], "on_the_method": {"known_error": "On compounds with a large volume per atom in our tests, it missed measured formation enthalpies by 0.06 eV per atom and volumes by 1.7% on average. Its competing phases and elements may have used any of our builds. Put on one zero, their energies agreed within 0.13 meV per atom in nine of ten, but about one magnetic run in fifty ended in another state."}}, "run_times": {"relaxation_and_ground_state": ["The learned potential PET-OMat, first guess at the structure, which DFT may not use (20 atoms): 12 s on 4 vCPUs (AMD EPYC).", "Our DFT code, r²SCAN+rVV10 single point, 2 runs (20 atoms): 13 s (25 k-points, spin-polarised) and 15 s (96 k-points) on 16 vCPUs (AMD EPYC).", "Our DFT code, r²SCAN+rVV10 relaxation (20 atoms, 25 k-points, 4 steps): 13 s on 16 vCPUs (AMD EPYC).", "Our DFT code, r²SCAN+rVV10 single point with band energies, 2 runs (20 atoms, 25 k-points): 11 s (bands at 8 k-points) and 17 s (bands at 33 k-points) on 16 vCPUs (AMD EPYC).", "Together these used 19 vCPU-minutes."]}}